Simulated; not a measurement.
{"material": "amorphous Ta₅₂Nb₄₁Ge₇ oxide", "nominal_atomic_percent": {"Ge": 2.02, "Nb": 11.83, "O": 71.14, "Ta": 15.01}, "how_its_cells_were_made": "The learned potential PET-MAD-S 1.6 cooled 6 melts of about 97 atoms (starting temperature 4100 to 4400 K) at 90 to 98 K/ps, with its pressure corrected to DFT's, to 45% of their starting temperature, and then to 300 K in a few ps. VASP, in r²SCAN+rVV10 without spin, then relaxed each glass's atoms and volume at 0 K. Springs kept the hot anions from pairing. So fast a quench leaves more disorder than a real glass has, and the composition may really crystallise or unmix.", "cells": 6, "density": {"method": "The volume that VASP's r²SCAN+rVV10 gave after the learned potential's quench.", "known_error": "It was 4% from the measured density (root mean square) in 45 oxide glasses and dense films.", "g_per_cm3": 5.74}, "thermal_conductivity": {"method": "Calculated by the harmonic theory of Allen and Feldman, in r²SCAN+rVV10 without spin, by our plane-wave PAW DFT code. That relaxed each cell's atoms again at its volume, to 0.003 eV/Å, and found its force constants by perturbation theory, at 500 eV and Γ. They were interpolated to 4×4×4 wavevectors, with the long-ranged forces of the Born charges. A mode's diffusivity sums its couplings to the others by the heat flux, and we gave that sum's delta function a Gaussian's standard deviation of 1.1 to 1.2 meV, which is four spacings of the lower half of the modes. The modes have Bose–Einstein statistics, and the structure is frozen at every temperature. Anharmonicity, the long free paths of sound waves, any electrons' heat and a film's interfaces are left out.", "known_error": "It usually reads low, and it failed its check on films. For about 55 bulk oxide glasses at room temperature, it gave a median 0.8 of the measured value, and 0.65 to 1.1 for eight in ten. About a quarter of those were measured as diffusivities, which we multiplied by our own heat capacities. For 19 oxide and nitride films the median was 0.8 too, but that range was 0.5 to 1.6, and it predicted the changes between one laboratory's films no better than assuming none. In–Zn and In–Ga–Zn oxides read 0.45 to 0.75, and no oxide of Hf or Zr could be checked. Other temperatures are nearly unchecked, and the cold values can be much lower still, as Si₃N₄'s was at 100 K.", "numerical_tests": "In tests on three to fourteen oxide cells each, other k-points, a higher cutoff or HSE06 moved the value at 300 K by under 2%. Twice the atoms moved Al₂O₃'s by 2%, and SiO₂'s by −1 ± 8%. VASP's force constants, with our own sum, agreed within 3% in two cells.", "cautions": ["Some of these results are doubtful; see the notes after them."], "at_300_k_w_per_m_k": 0.668, "its_standard_error_over_the_cells": 0.02, "by_cell_at_300_k_w_per_m_k": {"1": 0.655, "2": 0.693, "3": 0.587, "4": 0.673, "5": 0.762, "6": 0.637}, "thermal_diffusivity_at_300_k_mm2_per_s": 0.322, "by_temperature_w_per_m_k": {"100 K": 0.359, "150 K": 0.479, "200 K": 0.562, "250 K": 0.623, "300 K": 0.668, "400 K": 0.727, "500 K": 0.762, "600 K": 0.784}, "notes_on_the_results": {"cautions": ["In cells 1 and 6, some interpolated modes away from Γ are imaginary, and are left out.", "Cell 1: It had an imaginary mode of 1.7 cm⁻¹ at Γ, and was pushed along that and relaxed again."]}}, "minimum_thermal_conductivity": {"method": "Cahill and Pohl's formula, for comparison, with the speeds of sound from Voigt's averages of VASP's r²SCAN+rVV10 elastic constants. For those a learned potential proposed how the ions follow a strain.", "known_error": "For about 75 oxides and nitrides, the value at 300 K was a median 1.0 times the measured one, and 0.7 to 1.6 for eight in ten. Such cells' Young's moduli average about a fifth under the measured ones, so the speeds are probably a tenth low.", "longitudinal_and_transverse_speeds_km_per_s": [4.04, 2.3], "at_300_k_w_per_m_k": 0.75, "at_high_temperature_w_per_m_k": 0.8}, "thermodynamics": {"method": "Our harmonic sums over the same r²SCAN+rVV10 modes of our DFT code, at constant volume.", "known_error": "They weren't checked against measurements. They leave out anharmonicity, expansion, the glass transition and the configurational entropy.", "heat_capacity_j_per_g_k": {"100 K": 0.154, "150 K": 0.228, "200 K": 0.285, "250 K": 0.328, "300 K": 0.36, "400 K": 0.404, "500 K": 0.429, "600 K": 0.445}, "vibrational_entropy_at_300_k_j_per_k_and_mole_of_atoms": 20.0, "zero_point_energy_mev_per_atom": 72.2}, "vibrations": {"method": "Our sums over the same harmonic r²SCAN+rVV10 modes and Allen–Feldman diffusivities of our DFT code, with the cells pooled. A participation ratio is 1 where all atoms share a mode's energy equally.", "known_error": "They weren't checked against measurements. In four cells of various glasses, VASP's wavenumbers agreed within about 5 cm⁻¹ (root mean square). So small a cell describes the lowest band poorly, and overstates a localised mode's participation ratio.", "columns": ["per cent of the modes", "their mean diffusivity in mm²/s", "per cent of the conductivity at 300 K", "their mean participation ratio at Γ", "per cent of the infrared intensity at Γ, by the Born charges of every cell"], "by_wavenumber_per_cm": {"0 to 100": [10.3, 0.567, 24.5, 0.27, 0.8], "100 to 200": [17.3, 0.362, 25.3, 0.39, 5.0], "200 to 300": [17.4, 0.315, 20.6, 0.42, 12.6], "300 to 400": [13.9, 0.261, 12.2, 0.36, 11.5], "400 to 500": [12.0, 0.186, 6.6, 0.26, 10.2], "500 to 600": [7.4, 0.174, 3.1, 0.17, 17.5], "600 to 700": [7.8, 0.239, 3.7, 0.2, 26.1], "700 to 800": [4.6, 0.195, 1.5, 0.17, 11.3], "800 to 900": [4.0, 0.345, 1.7, 0.23, 2.9], "900 to 1000": [4.7, 0.224, 1.0, 0.16, 1.9], "1000 to 1100": [0.6, 0.033, 0.0, 0.06, 0.1]}}, "dielectric_response": {"method": "Perturbation theory in r²SCAN+rVV10 by our DFT code, on a shifted 2×2×2 mesh, with the ions' part from the harmonic modes at Γ. One soft mode can dominate that part in a cell, so these are medians over every cell.", "known_error": "These weren't themselves checked against measurements. In 356 oxide cells both constants were a median 2% above those of a method in VASP, whose static constant erred by about 25% against measured oxides. That one was 1.6 to 1.8 times too high for five of nine films with much La or Zr, and only 0.4 to 0.6 of the four highest measured constants, those of Nb₂O₅, SrTa₂O₆, LaLuO₃ and a bismuth borate.", "electronic_dielectric_constant": 4.17, "static_dielectric_constant": 20.1, "mean_born_charges_e": {"Ge": 4.09, "Nb": 6.09, "O": -2.47, "Ta": 6.37}}, "run_times": ["r²SCAN+rVV10 relaxation, perturbation theory with a field and Allen–Feldman sums in our DFT code, 6 runs (97 atoms): 492 to 1,092 s each on 16 vCPUs (AMD EPYC)."]}